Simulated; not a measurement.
{"formula": "Rb2HgBr3Cl", "space_group": "Immm", "property": "Bader charges", "method": {"name": "r²SCAN+rVV10, with Bader's analysis of the density", "program": "our DFT code", "known_error": "In our tests on over 100 crystals, our DFT code's and VASP's mean charges of an element differed by 0.01 e in the median, and by about 0.3 e at most, in perchlorates, where our DFT code's match a calculation with all the electrons."}, "notes": ["Sites are numbered by element in the order of the structure's list, and are given only where an element's atoms differ by 0.05 e or more.", "A Bader charge is not an oxidation state: in a salt it's usually smaller, and in an alloy it also counts how the atoms share the space.", "Our own script averages the atoms' charges, and gives any maximum of the density on a bond between two like atoms of a non-metal or metalloid to those atoms.", "The values leave out spin–orbit coupling.", "The remaining notes are on the crystal's structure and ground state.", "The gap of a halide in r²SCAN+rVV10 is typically 25 to 35% too narrow, by our tests."], "values": {"mean_charges_e": {"Rb": 0.87, "Hg": 0.81, "Br": -0.63, "Cl": -0.66}, "charges_of_unlike_sites_e": {"Br1": -0.58, "Br2": -0.66}, "mean_basin_volumes_Å3": {"Rb": 30.2, "Hg": 19.6, "Br": 42.0, "Cl": 30.4}}, "structure": {"cell": {"a": 5.349, "b": 5.484, "c": 16.771}, "sites": [["Rb", "4i", 0, 0, 0.3655], ["Hg", "2a", 0, 0, 0], ["Br", "2d", 0.5, 0, 0.5], ["Br", "4i", 0, 0, 0.1642], ["Cl", "2b", 0, 0.5, 0.5]], "relaxed_in": "r²SCAN+rVV10", "starting_structure": "a calculated one from the Alexandria database"}, "ground_state": {"method": "r²SCAN+rVV10", "program": "our DFT code", "energy_above_hull_meV_per_atom": 30, "magnetic_order": "none"}, "notes_on_the_results": {"notes": ["The basins leave out 4% of the cell, where the density is under 0.001 electrons per bohr³."]}, "run_times": {"this_property": ["Our DFT code, r²SCAN+rVV10 single point with Bader charges (7 atoms, 147 k-points): 27 s on 4 vCPUs (Intel Xeon)."]}}